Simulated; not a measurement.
{"reaction": "Nb(tBu)F4 → NbF4 + tBu", "what": "Loss of tBu from (tert-butyl)tetrafluoroniobium as a radical, in the gas", "ligands": {"tBu": "tert-butyl"}, "about": "Each species is calculated as one uncharged molecule in vacuum, in its lowest form found, whatever its form in a real solid, liquid or vapour. Molecules are chosen to fill series, and some have never been made.", "series": ["Loss of X from NbF4X as a radical, in the gas"], "method": {"program": "The DFT code, in Gaussian basis sets, with all electrons and scalar relativity (X2C).", "structures": "Shapes, conformers and spins were searched with the learned potential OrbMol-v2. The lowest few of each spin were then relaxed in PBE0-D3(BJ), which also gave the harmonic vibrations. That used x2c-TZVPPall on C and H, and the energies' basis on other atoms.", "energies": "Single points on those structures, each with a search for lower electronic states, in x2c-TZVPPall (quadruple zeta from K on) with added diffuse functions, and with no counterpoise correction. Open shells are unrestricted, and so is a singlet where that lowers it. Each species has the spin that is lowest in ωB97M-V, which is the main method. ωB97M(2) is a double hybrid. Its second-order term can fail badly for a partly filled d shell, above all in the first row.", "CCSD(T)": "On restricted Hartree–Fock orbitals, in x2c-TZVPPall, plus MP2's change on going to x2c-QZVPPall with added diffuse functions. Hf to Hg instead have cc-pwCVTZ-PP and cc-pwCVQZ-PP, with core potentials. The valence is correlated, with any shells just under it, and the rest is frozen. It isn't extrapolated to a complete basis.", "thermal_terms": "An ideal gas at 1 bar, of rigid rotors with PBE0-D3(BJ)'s unscaled harmonic vibrations. The entropy of modes under about 100 cm⁻¹ is damped by Grimme's formula. Only one conformer counts, so entropies and free energies of floppy molecules are rough. All the methods share these terms, and the spin–orbit shift.", "charges_and_bond_orders": "Intrinsic charges and spin populations come from the DFT code's own form of intrinsic atomic orbitals, and bond orders are Wiberg–Mayer indices in similar orbitals.", "spin_orbit_coupling": "Its shift is that of self-consistent two-component PBE0, in a triple-zeta basis with spin–orbit core potentials on heavy atoms. A light degenerate radical has its first-order lowering instead, and a free F, Cl or Br atom has its hydride's shift plus that lowering (an atom's from the DFT code's built-in PBE atom)."}, "check_against_measurements": "This reaction counts as unchecked, as the check had too few cases like it. On 30 measured transition metals' bond enthalpies (nearly all to F, Cl or methyl, and none of them to Zr or Hf), ωB97M-V is off by a mean of 18 kJ/mol (4.8%), and passes the marks that were set beforehand.", "check_of_the_search": "Of 139 random reactions that were searched again, with 2.5 times the effort and other random starts, 0 of 263 species and 2 of 32 saddles came out over 4 kJ/mol lower. The largest fall in a barrier was 41 kJ/mol (13%). The reaction enthalpies moved by a mean of 0.1 kJ/mol (0.04%). That leaves out 1 whose repeat hadn't ended.", "products_less_reactants": {"enthalpy_at_298_K_kJ_per_mol": {"ωB97M-V": 191.7, "PBE0-D3(BJ)": 183.9, "r²SCAN-D4": 190.7, "ωB97M(2)": 205.3, "CCSD(T)": 209.8}, "agreement": "The 5 values agree on its sign. They span 26 kJ/mol, or 14% of ωB97M-V's.", "its_parts_kJ_per_mol": {"ωB97M-V electronic energy": 202.3, "spin–orbit shift": -0.1, "PBE0-D3(BJ) zero-point energy": -12.9, "heating to 298 K": 2.4}, "PBE0-D3(BJ)_entropy_at_298_K_J_per_mol_K": 181, "ωB97M-V_Gibbs_energy_at_1_bar_kJ_per_mol": {"298 K": 138, "500 K": 100, "700 K": 63}, "D3(BJ)_dispersion's_part_of_PBE0's_value_kJ_per_mol": 18.4}, "the_broken_bond_in_PBE0-D3(BJ)": {"ligand": "tBu", "distances_Å": {"Nb–C": 2.151}, "bond_order": 0.84, "relaxed_force_constant_N_per_m": 176, "ligand's_intrinsic_charge_e": -0.14, "ligand's_Bader_charge_e": -0.21, "electronic_energy_to_part_the_unrelaxed_fragments_kJ_per_mol": 285, "their_relaxation_afterwards_kJ_per_mol": {"the rest": -60, "the ligand": -30}}, "ceilings_on_the_rate": {"method": "A rough ceiling, as no path was searched: the equilibrium constant, times the rate at which the two products would rejoin if every collision of hard spheres 5 Å across did so, and at most kT/h. A barrier to rejoining, a change of spin or the need to line up makes the real rate lower, perhaps by powers of ten. It's the forward rate alone, in the high-pressure limit, so a small molecule at a reactor's pressure can be far slower, and a surface far faster. The rates aren't checked against measurements, and an error of 10 kJ/mol changes one 8-fold at 300 °C. The methods share their entropies, whose error can be tenfold too, and isn't in the spread.", "200 °C": {"log10_of_the_rate_per_s": {"ωB97M-V": -1.8, "PBE0-D3(BJ)": -1.0, "r²SCAN-D4": -1.7, "ωB97M(2)": -3.3, "CCSD(T)": -3.8}, "spread_across_methods_in_powers_of_ten": 2.9, "in_ωB97M-V": {"set_by": "the products' parting", "ΔH_kJ_per_mol": 190, "log10_of_the_prefactor_of_exp(−ΔH/RT)_per_s": 19.1}}, "300 °C": {"log10_of_the_rate_per_s": {"ωB97M-V": 1.8, "PBE0-D3(BJ)": 2.5, "r²SCAN-D4": 1.9, "ωB97M(2)": 0.6, "CCSD(T)": 0.2}, "spread_across_methods_in_powers_of_ten": 2.4, "in_ωB97M-V": {"set_by": "the products' parting", "ΔH_kJ_per_mol": 188, "log10_of_the_prefactor_of_exp(−ΔH/RT)_per_s": 19.0}}, "400 °C": {"log10_of_the_rate_per_s": {"ωB97M-V": 4.4, "PBE0-D3(BJ)": 5.0, "r²SCAN-D4": 4.5, "ωB97M(2)": 3.3, "CCSD(T)": 3.0}, "spread_across_methods_in_powers_of_ten": 2.0, "in_ωB97M-V": {"set_by": "the products' parting", "ΔH_kJ_per_mol": 187, "log10_of_the_prefactor_of_exp(−ΔH/RT)_per_s": 18.9}}}, "species": [{"species": "Nb(tBu)F4", "name": "(tert-butyl)tetrafluoroniobium", "formula": "C4H9F4Nb", "spin": "singlet", "starts_relaxed": {"by the learned potential": 24, "by DFT, until clearly higher": 1}, "in_PBE0-D3(BJ)": {"bonds_to_the_centre": [{"ligand": "tBu", "count": 1, "distances_Å": {"Nb–C": 2.151}, "bond_order": 0.84, "relaxed_force_constant_N_per_m": 176, "ligand's_intrinsic_charge_e": -0.14}, {"ligand": "F", "count": 2, "distances_Å": {"Nb–F": 1.873}, "bond_order": 0.79, "relaxed_force_constant_N_per_m": 405, "ligand's_intrinsic_charge_e": -0.48}, {"ligand": "F", "count": 2, "distances_Å": {"Nb–F": 1.847}, "bond_order": 0.85, "relaxed_force_constant_N_per_m": 439, "ligand's_intrinsic_charge_e": -0.45}], "angles_degrees": {"C–Nb–F": [88, 90, 115, 116], "F–Nb–F": [89, 90, 91, 129, 177]}, "centre's_charge_e": {"intrinsic": 2.0, "Bader": 2.83}, "dipole_moment_D": 2.8, "highest_filled_level_eV": -7.97, "orbital_gap_eV": 5.22, "zero_point_energy_kJ_per_mol": 340.5, "entropy_at_298_K_J_per_mol_K": 468, "strongest_harmonic_infrared_bands_[cm⁻¹,km/mol]": [[677, 284], [696, 126], [717, 209], [3025, 82], [3090, 23]], "atoms_Å": "Nb 0.000 0.000 0.000; C -0.082 -0.342 -2.891; C -1.066 -0.632 -1.758; C -2.369 0.126 -1.965; C -1.344 -2.127 -1.627; H 0.856 -0.889 -2.780; H 0.143 0.724 -2.983; H -0.535 -0.654 -3.840; H -2.210 1.198 -2.079; H -3.067 -0.023 -1.139; H -2.851 -0.246 -2.876; H -1.975 -2.355 -0.764; H -0.430 -2.715 -1.550; H -1.890 -2.462 -2.516; F -1.157 1.461 0.178; F -0.603 -0.719 1.591; F 1.159 -1.450 -0.272; F 1.405 1.169 -0.287"}}, {"species": "NbF4", "name": "niobium tetrafluoride", "formula": "F4Nb", "spin": "doublet", "⟨S²⟩_in_ωB97M-V": 0.751, "starts_relaxed": {"by the learned potential": 16, "by DFT, until clearly higher": 6}, "in_PBE0-D3(BJ)": {"bonds_to_the_centre": [{"ligand": "F", "count": 4, "distances_Å": {"Nb–F": 1.856}, "bond_order": 0.85, "relaxed_force_constant_N_per_m": 442, "ligand's_intrinsic_charge_e": -0.47}], "angles_degrees": {"F–Nb–F": [100, 130]}, "centre's_charge_e": {"intrinsic": 1.89, "Bader": 2.62}, "centre's_intrinsic_spin_population": 0.93, "dipole_moment_D": 0.0, "highest_filled_level_eV": -6.53, "orbital_gap_eV": 3.97, "zero_point_energy_kJ_per_mol": 21.6, "entropy_at_298_K_J_per_mol_K": 336, "strongest_harmonic_infrared_bands_[cm⁻¹,km/mol]": [[164, 59], [657, 118], [711, 485]], "atoms_Å": "Nb 0.000 0.000 0.000; F 0.040 1.350 -1.274; F -0.853 -0.076 1.647; F 1.773 0.017 0.551; F -0.960 -1.292 -0.924"}}, {"species": "tBu", "name": "tert-butyl radical", "formula": "C4H9", "smiles": "C[C](C)C", "spin": "doublet", "⟨S²⟩_in_ωB97M-V": 0.754}], "run_times": ["search over shapes, conformers and spins, with the learned potential OrbMol-v2, 3 runs (5 to 18 atoms): 9 to 87 s each on 4 vCPUs (AMD EPYC).", "PBE0-D3(BJ) relaxations and vibrations, in the DFT code (18 atoms): 253 s on 8 vCPUs (AMD EPYC).", "single points in four functionals, with PBE0's charges and bond orders, in the DFT code (18 atoms): 155 s on 8 vCPUs (AMD EPYC).", "PBE0-D3(BJ) relaxations and vibrations, in the DFT code, 2 runs (5 to 13 atoms): 42 to 573 s each on 4 vCPUs (AMD EPYC).", "single points in four functionals, with PBE0's charges and bond orders, in the DFT code, 2 runs (5 to 13 atoms): 39 to 49 s each on 4 vCPUs (AMD EPYC).", "PBE0 single points without and with spin–orbit coupling, in the DFT code (18 atoms): 27 s on 8 vCPUs (AMD EPYC).", "CCSD(T) in a triple-zeta basis, and MP2 in a quadruple-zeta one, in the DFT code (18 atoms): 783 s on 16 vCPUs (AMD EPYC).", "PBE0 single points without and with spin–orbit coupling, in the DFT code, 2 runs (5 to 13 atoms): 21 to 26 s each on 4 vCPUs (AMD EPYC).", "CCSD(T) in a triple-zeta basis, and MP2 in a quadruple-zeta one, in the DFT code, 2 runs (5 to 13 atoms): 83 to 115 s each on 8 vCPUs (AMD EPYC).", "PBE0-D3(BJ) single points of the two unrelaxed fragments, in the DFT code (5 atoms): 14 s on 4 vCPUs (AMD EPYC)."]}